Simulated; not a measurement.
{"material": "amorphous SiO₂/largely crystalline HfO₂ with an oxide layer of 75% Pm and 25% W", "family": "dipole layers between amorphous silica and largely crystalline hafnia", "design": {"dopant": "W", "codopant": "Pm", "share": 75}, "added_cations_1e14_per_cm2": {"Pm": 5.44, "W": 1.81}, "method": "Learned potentials made this structure. NEP89 quenched the two films, and PET-MAD relaxed them, and then, with every mass set to 25 u, melted the middle of the stack at 5000 K, held it at 3200 K for 4.5 ps, cooled it to 1400 K in 9 ps and then to 100 K, and relaxed it. r²SCAN in our DFT code at 500 eV (PAW, Γ point, dipole correction) then relaxed it for up to 12 steps, towards 0.12 eV/Å. Atoms tagged 0 stayed where the potentials put them, and those tagged 2 moved as one body. The undoped stacks' and crystalline oxides' values were calculated beforehand in our DFT code, with the same PAW files. A threshold shift is the vacuum step of a blank, which is the same stack with a layer of HfO₂, less this stack's. The learned potential is poor for open 4f shells, so it melted La in place of Pm, and only the DFT relaxation tells the two apart. There Pm is trivalent, with its 4f electrons held in the core, so their levels are left out of the gap.", "check_against_measurements": "This method missed its check: for six elements, differences between mean shifts were 0.32 V off, where 0.25 was allowed and predicting no change gives 0.44. That supports a large change's direction, and not its size. The other quantities are unchecked. No measured shift was compared for Pm. No measured shift was compared for W.", "limits": "There is no silicon channel, gate metal or fixed charge, and the layer was put at the interface by hand. The potentials have no explicit long-range electrostatics. PET-MAD's energies favour large dipoles more than r²SCAN's do, so it probably exaggerates differences between layers. The slab's free faces can set its gap. The melt's height is fixed by an assumed volume for each oxide, which the added thickness mostly repeats.", "note": "This is one small glass. Its step scatters from glass to glass by 0.6 to 1.2 V, depending on the layer, so only the mean of many is a prediction. A state's shares are as our DFT code divides it among the atoms, and another division would give other shares.", "caution": "Some of these results are doubtful; see the notes after them.", "zero_of_the_shifts": "The blank only adds HfO₂ to HfO₂, which should shift nothing, yet its vacuum step lies 0.26 ± 0.05 V from that of the stack with no layer, for an unknown cause. So the zero of these shifts is unsure by about that much, and those from the blank were mostly more negative than the measured ones.", "threshold_shift_of_all_cells_V": {"mean": -0.418, "standard_error": 0.075, "cells": 128, "mean_from_the_stack_with_no_layer": -0.153}, "r2SCAN": {"vacuum_step_hafnia_less_silica_eV": -0.844, "slab_gap_eV": 3.419, "highest_filled_state_shares": {"O": 0.96, "Si": 0.0, "Hf": 0.04, "W": 0.0, "Pm": 0.0}, "lowest_empty_state_shares": {"O": 0.39, "Si": 0.01, "Hf": 0.01, "W": 0.56, "Pm": 0.02}, "threshold_shift_V": -1.08, "largest_force_left_eV_per_angstrom": 0.221, "dopants": {"Pm": {"effective_coordination_number": 5.96, "oxygen_bond_angstrom": 2.41, "share_of_its_oxygens_on_Si": 0.33, "share_of_its_oxygens_on_Hf": 0.7}, "W": {"effective_coordination_number": 4.56, "oxygen_bond_angstrom": 1.845, "share_of_its_oxygens_on_Si": 0.22, "share_of_its_oxygens_on_Hf": 0.22}}, "Si_O_Si_bridges": 43, "oxygens_on_one_Si": 10, "O_O_bonds": 0}, "structure_from_the_learned_potentials": {"cell_angstrom": [10.5, 10.5, 30.0], "elements": "O O O O O Si O Si O O O O Si O Si O Si O Si O O O O Si O Si Si Si O Si O O O Si O Si Si O Si Si O O Si O O Si O Si O O O O O O O Si Si O O O O Si O O O O O O Si O O Si O O O O Hf O Hf Hf Hf Hf O O O O O O O Hf O O O O O O Hf O Hf Hf O O O O O O Hf O O O O Hf O Hf O O O Hf O Hf O O O O Hf O O O O O Hf Hf Hf O O Hf Hf O O Hf O Hf Hf Hf O O O O O O W O O O Pm Pm Pm O Pm O Pm Pm O O W O O", "tags": "11101000101010011001111111101001000111111101001000110011101000000100001011211122222121222121112122121111212211212121222222112212221211111211211211111111111111111111111", "positions_angstrom": [[4.386, 1.534, 10.691], [2.448, 7.772, 10.105], [7.343, 5.022, 12.298], [7.817, 4.798, 8.179], [9.766, 3.889, 12.24], [1.522, 1.25, 6.428], [5.402, 3.393, 7.922], [4.64, 0.647, 6.559], [4.416, 8.122, 18.9], [2.52, 8.545, 5.608], [3.942, 4.744, 9.996], [1.077, 5.396, 6.909], [4.534, 0.288, 9.656], [9.558, 6.74, 8.14], [8.636, 4.002, 7.023], [9.807, 0.9, 9.805], [1.977, 8.542, 11.465], [3.071, 0.876, 6.314], [10.462, 2.067, 8.782], [3.47, 8.765, 12.192], [0.731, 7.662, 12.038], [7.513, 6.565, 9.985], [3.777, 3.548, 12.277], [0.17, 4.224, 10.935], [0.046, 1.212, 12.517], [9.762, 8.183, 12.514], [5.157, 8.696, 11.836], [1.106, 8.886, 6.326], [9.718, 5.212, 10.108], [4.436, 5.568, 5.927], [0.708, 10.421, 5.865], [0.569, 2.997, 9.969], [4.964, 9.688, 5.926], [10.241, 6.297, 6.721], [1.336, 2.779, 5.823], [3.098, 6.262, 14.243], [3.204, 4.847, 11.488], [9.337, 9.559, 11.731], [4.015, 1.945, 12.228], [10.345, 0.228, 11.209], [3.432, 6.034, 12.614], [1.6, 4.854, 11.32], [2.011, 4.146, 6.455], [1.272, 9.957, 11.061], [1.316, 8.785, 7.952], [4.153, 4.334, 8.407], [5.825, 9.241, 13.196], [5.995, 3.208, 6.398], [0.04, 7.7, 5.943], [4.352, 5.691, 7.548], [1.412, 9.856, 13.936], [8.431, 7.28, 12.317], [7.597, 3.036, 6.292], [9.241, 5.176, 6.053], [3.052, 10.233, 9.39], [1.236, 0.953, 13.617], [7.226, 6.469, 11.575], [9.753, 3.099, 7.764], [5.778, 7.204, 11.66], [5.626, 4.54, 5.533], [3.855, 8.33, 7.847], [4.02, 8.399, 6.217], [4.667, 7.1, 5.481], [5.421, 1.825, 5.794], [1.115, 1.322, 7.973], [5.347, 9.609, 10.478], [2.792, 3.655, 7.808], [5.012, 0.698, 8.144], [2.661, 8.774, 8.869], [3.067, 4.83, 5.413], [2.633, 1.275, 12.821], [8.626, 5.834, 9.109], [1.234, 0.12, 18.596], [2.133, 10.016, 16.344], [2.242, 2.056, 24.586], [9.64, 9.824, 16.137], [3.9, 1.385, 20.442], [5.788, 0.856, 20.929], [7.492, 8.454, 24.159], [2.24, 5.868, 23.063], [0.492, 8.455, 24.161], [0.492, 3.204, 24.161], [7.492, 6.981, 22.771], [9.355, 0.69, 20.813], [0.491, 9.706, 22.576], [6.895, 0.257, 15.775], [0.492, 1.732, 22.771], [5.743, 7.309, 24.585], [0.492, 4.456, 22.578], [7.553, 1.617, 20.204], [9.24, 9.748, 24.532], [1.702, 7.673, 17.231], [2.216, 5.91, 20.95], [9.928, 8.401, 19.846], [9.241, 2.056, 24.584], [4.016, 1.232, 15.906], [3.992, 8.454, 24.162], [7.491, 1.731, 22.77], [4.689, 3.855, 18.372], [5.741, 5.868, 23.063], [5.72, 2.558, 17.203], [1.108, 1.738, 15.049], [6.22, 3.347, 19.796], [5.699, 5.966, 20.895], [2.241, 7.307, 24.587], [7.373, 0.832, 18.425], [5.741, 0.618, 23.06], [9.242, 7.307, 24.586], [7.592, 5.83, 18.679], [5.703, 5.125, 16.84], [3.99, 4.454, 22.58], [0.457, 9.965, 20.342], [7.491, 9.705, 22.575], [4.914, 7.081, 17.024], [3.99, 9.704, 22.578], [1.717, 7.032, 14.627], [2.239, 9.749, 24.535], [2.241, 0.619, 23.061], [0.492, 6.982, 22.772], [9.242, 0.619, 23.06], [5.741, 2.058, 24.586], [5.741, 4.5, 24.537], [2.04, 8.36, 20.041], [9.3, 5.813, 20.963], [7.491, 3.203, 24.161], [3.992, 1.732, 22.772], [3.932, 5.749, 18.573], [3.991, 6.98, 22.775], [7.489, 4.455, 22.578], [2.238, 4.498, 24.538], [7.492, 4.882, 20.42], [9.242, 5.868, 23.062], [5.584, 0.554, 17.242], [3.356, 3.124, 19.827], [2.116, 0.745, 20.989], [2.052, 1.539, 16.937], [3.935, 6.791, 20.309], [9.241, 4.497, 24.534], [3.889, 0.54, 18.61], [2.716, 9.143, 18.179], [5.742, 9.749, 24.534], [0.447, 6.764, 20.19], [0.731, 8.694, 15.584], [3.992, 3.203, 24.162], [7.6, 5.514, 14.843], [8.012, 2.815, 14.315], [10.067, 4.62, 14.695], [0.474, 2.584, 17.66], [4.651, 9.189, 16.707], [3.09, 3.32, 17.16], [8.618, 4.344, 13.714], [5.069, 1.602, 13.366], [0.573, 5.299, 18.863], [4.281, 7.112, 15.044], [0.625, 3.337, 20.083], [8.914, 1.5, 16.509], [3.931, 9.911, 14.499], [6.824, 7.428, 16.678], [4.883, 3.29, 15.08], [8.382, 3.93, 16.936], [1.121, 5.1, 16.559], [7.605, 8.744, 14.947], [8.762, 3.259, 20.154], [9.759, 8.264, 14.116], [7.871, 5.619, 16.862], [3.022, 4.809, 14.96], [9.411, 6.488, 16.632]]}, "structure_after_r2SCAN": {"cell_angstrom": [10.5, 10.5, 30.0], "elements": "O O O O O Si O Si O O O O Si O Si O Si O Si O O O O Si O Si Si Si O Si O O O Si O Si Si O Si Si O O Si O O Si O Si O O O O O O O Si Si O O O O Si O O O O O O Si O O Si O O O O Hf O Hf Hf Hf Hf O O O O O O O Hf O O O O O O Hf O Hf Hf O O O O O O Hf O O O O Hf O Hf O O O Hf O Hf O O O O Hf O O O O O Hf Hf Hf O O Hf Hf O O Hf O Hf Hf Hf O O O O O O W O O O Pm Pm Pm O Pm O Pm Pm O O W O O", "tags": "11101000101010011001111111101001000111111101001000110011101000000100001011211122222121222121112122121111212211212121222222112212221211111211211211111111111111111111111", "positions_angstrom": [[4.226, 1.703, 10.555], [2.432, 7.797, 10.118], [7.226, 4.955, 12.042], [7.817, 4.798, 8.179], [9.732, 3.774, 12.08], [1.522, 1.25, 6.428], [5.402, 3.393, 7.922], [4.64, 0.647, 6.559], [4.186, 8.592, 18.5], [2.52, 8.545, 5.608], [3.91, 4.831, 9.966], [1.077, 5.396, 6.909], [4.48, 0.377, 9.644], [9.558, 6.74, 8.14], [8.636, 4.002, 7.023], [9.693, 0.924, 9.701], [1.93, 8.629, 11.438], [3.071, 0.876, 6.314], [10.462, 2.067, 8.782], [3.441, 8.932, 12.134], [0.712, 7.737, 12.052], [7.512, 6.637, 9.92], [3.815, 3.75, 12.264], [0.185, 4.2, 10.859], [-0.245, 1.088, 12.403], [9.678, 8.176, 12.403], [5.144, 8.826, 11.821], [1.106, 8.886, 6.326], [9.733, 5.198, 10.06], [4.436, 5.568, 5.927], [0.708, 10.421, 5.865], [0.639, 2.972, 9.933], [4.964, 9.688, 5.926], [10.241, 6.297, 6.721], [1.336, 2.779, 5.823], [2.834, 6.523, 14.103], [3.16, 5.003, 11.441], [9.204, 9.391, 11.403], [3.808, 2.116, 12.081], [10.18, 0.151, 11.061], [3.284, 6.277, 12.492], [1.565, 4.881, 11.298], [2.011, 4.146, 6.455], [1.164, 9.983, 10.944], [1.316, 8.785, 7.952], [4.153, 4.334, 8.407], [5.774, 9.405, 13.174], [5.995, 3.208, 6.398], [0.04, 7.7, 5.943], [4.352, 5.691, 7.548], [1.414, 10.023, 13.749], [8.541, 7.034, 12.264], [7.597, 3.036, 6.292], [9.241, 5.176, 6.053], [3.034, 10.238, 9.383], [1.051, 1.082, 13.404], [7.2, 6.485, 11.499], [9.753, 3.099, 7.764], [5.823, 7.346, 11.654], [5.626, 4.54, 5.533], [3.855, 8.33, 7.847], [4.02, 8.399, 6.217], [4.667, 7.1, 5.481], [5.421, 1.825, 5.794], [1.115, 1.322, 7.973], [5.346, 9.767, 10.493], [2.792, 3.655, 7.808], [5.012, 0.698, 8.144], [2.661, 8.774, 8.869], [3.067, 4.83, 5.413], [2.296, 1.654, 12.508], [8.626, 5.834, 9.109], [0.982, 0.58, 18.207], [2.098, 10.17, 16.108], [2.028, 2.637, 24.128], [9.504, 10.146, 15.944], [3.665, 1.845, 20.015], [5.568, 1.373, 20.482], [7.277, 9.035, 23.701], [2.026, 6.449, 22.606], [0.277, 9.036, 23.704], [0.277, 3.784, 23.703], [7.278, 7.562, 22.313], [9.15, 1.266, 20.405], [0.276, 10.286, 22.119], [6.895, 0.853, 15.514], [0.278, 2.313, 22.314], [5.528, 7.89, 24.127], [0.278, 5.036, 22.121], [7.336, 2.188, 19.841], [9.025, 10.329, 24.074], [1.155, 8.067, 17.315], [1.994, 6.467, 20.468], [9.668, 8.925, 19.37], [9.026, 2.637, 24.127], [3.823, 1.523, 15.638], [3.778, 9.035, 23.704], [7.276, 2.312, 22.313], [4.531, 4.303, 17.99], [5.526, 6.448, 22.605], [5.509, 2.944, 16.874], [0.883, 1.88, 14.825], [6.065, 3.863, 19.405], [5.54, 6.499, 20.479], [2.027, 7.888, 24.13], [7.27, 1.302, 18.107], [5.526, 1.199, 22.603], [9.027, 7.888, 24.129], [7.166, 6.253, 18.175], [5.416, 5.439, 16.346], [3.775, 5.034, 22.122], [0.161, 10.45, 19.966], [7.276, 10.286, 22.117], [4.898, 7.465, 16.665], [3.775, 10.285, 22.12], [1.436, 7.201, 14.599], [2.024, 10.33, 24.078], [2.026, 1.2, 22.604], [0.277, 7.563, 22.314], [9.027, 1.2, 22.602], [5.527, 2.639, 24.128], [5.526, 5.08, 24.08], [1.768, 8.943, 19.836], [9.119, 6.418, 20.452], [7.277, 3.784, 23.704], [3.777, 2.312, 22.314], [3.839, 6.21, 18.187], [3.776, 7.561, 22.317], [7.275, 5.036, 22.12], [2.024, 5.079, 24.08], [7.357, 5.439, 19.966], [9.027, 6.449, 22.604], [5.535, 0.96, 16.934], [3.183, 3.589, 19.427], [1.835, 1.348, 20.534], [1.953, 1.814, 16.676], [3.77, 7.235, 19.921], [9.026, 5.078, 24.077], [3.637, 0.91, 18.219], [2.431, 9.528, 18.011], [5.527, 10.33, 24.077], [0.28, 7.277, 19.497], [0.529, 8.948, 15.446], [3.777, 3.784, 23.705], [7.38, 5.431, 14.54], [8.14, 2.813, 14.134], [9.952, 4.853, 14.406], [0.376, 3.002, 17.3], [4.998, 9.553, 16.236], [2.927, 3.648, 16.802], [8.552, 4.361, 13.45], [4.779, 1.605, 13.217], [0.399, 5.569, 18.466], [3.938, 7.493, 14.87], [0.404, 3.741, 19.741], [8.88, 1.855, 16.282], [3.822, 10.158, 14.326], [6.773, 7.618, 16.043], [4.576, 3.562, 14.843], [8.169, 4.13, 16.756], [0.888, 5.185, 16.266], [7.494, 9.328, 14.81], [8.606, 3.803, 19.804], [9.554, 8.602, 13.937], [7.692, 5.807, 16.417], [2.797, 5.046, 14.721], [9.27, 6.603, 16.291]]}, "notes_on_the_results": {"known_limit": "Where our DFT code holds a lanthanide's 4f shell in the core, it uses pslibrary's PAW files with an added f projector. That projector was set by agreement with VASP, so a repeat in VASP isn't wholly independent. "}, "run_times": ["melt and quench of 2 cells with the learned potential PET-MAD, 64 runs (167 atoms): 3,200 to 5,192 s each on 4 vCPUs (AMD EPYC, Intel Xeon).", "r²SCAN relaxation in our DFT code, 128 runs (167 atoms): 168 to 844 s each on 16 vCPUs (AMD EPYC, Intel Xeon).", "HSE06 single point in our DFT code, 4 runs (167 atoms): 476 to 1,114 s each on 16 vCPUs (AMD EPYC, Intel Xeon)."]}